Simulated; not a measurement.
{"molecule": "Co(MeCp)(C4H6)", "what": "How (butadiene)(methylcyclopentadienyl)cobalt ionises, takes up an electron and breaks into ions, in the gas", "formula": "C10H13Co", "ligands": {"MeCp": "methylcyclopentadienyl", "C4H6": "butadiene"}, "about": "Each species is calculated as one molecule in vacuum, in its lowest form found. Molecules are chosen to fill series, and some have never been made.", "series": ["The ions of M(MeCp)(C4H6), in the gas", "The ions of Co(C4H6)X, in the gas", "The ions of Co(MeCp)L (L neutral), in the gas", "Ions by the loss of MeCp from M(MeCp)(C4H6), in the gas", "Ions by the loss of X from Co(C4H6)X, in the gas", "Ions by the loss of MeCp from Co(MeCp)L (L neutral), in the gas", "Ions by the loss of C4H6 from M(MeCp)(C4H6), in the gas", "Ions by the loss of C4H6 from Co(C4H6)X, in the gas", "Ions by the loss of L from Co(MeCp)L (L neutral), in the gas"], "method": {"program": "PySCF 2.15.1, with density fitting. Our own code converges most of its orbitals, by direct minimisation, moves the atoms, and does some of its sums in a faster order.", "structures": "Relaxed in ωB97X-D3(BJ) and def2-TZVP (def2-SVP on C and H past 12 atoms), with core potentials beyond Kr, and with diffuse s and p functions for an anion. Differences of its forces gave the harmonic vibrations. Hirshfeld's charges and spins rest on spherical, spin-restricted Hartree–Fock atoms in their ground configurations, with fractional fillings.", "search": "A neutral's shapes, conformers and spins were searched with the learned potential OrbMol-v2, and then with DFT. Each ion was relaxed in its likely spins, first in def2-SVP, from the neutral's structure, from forms that the potential proposed and, with up to 8 atoms, from stretched and bent ones. It's the lowest form that any start reached, even if its bonds changed. Other isomers weren't searched for, and may lie lower. For Co(MeCp)(C4H6)⁻, a low form with other bonds that the search had passed over was then tried in ωB97M-V. Whatever its spin, such a further form is given only if, with the shared terms, it's over 0.05 eV below the first in ωB97M-V, and below it in another functional too.", "energies": "Differences of single points on those structures, with all electrons and scalar relativity (X2C), in x2c-TZVPPall with diffuse s, p and d functions (on H, x2c-TZVPall with a diffuse s). Each electronic state is the lowest found in ωB97X-D3(BJ), and the other methods start from it. Open shells are unrestricted, and so is a singlet where that was found to lower it. The main method is ωB97M-V, whose VV10 term is added after convergence, and B2GP-PLYP is a double hybrid. Each species has the spin that is lowest in ωB97M-V, unless all three other functionals put another lower. PBE0, and r²SCAN more so, tend to spread a hole or an extra electron too widely, which makes such ions too stable. An anion counts only if it holds its electron, in ωB97M-V and at its own structure, since the energy of one that doesn't depends on the basis.", "shared_terms": "Every method's value includes the same spin–orbit shift, from two-component X2C with Boettger's screening, in a split-valence basis, with 30% exact and 70% non-collinear Slater exchange, whose spin part is scaled where a transition metal's spin would otherwise change. In tests that scaling itself lowered a state by up to 0.14 eV (2% of an ionisation energy), and which states had it isn't recorded. The shift can also miss much of a degenerate level's lowering, which matters most in small radicals of heavy metals. Adiabatic values and thresholds are for 0 K, with the same unscaled zero-point energies. Vertical ones have none. An affinity is positive where the anion lies below the neutral.", "neutrals_whose_search_was_refined_in_PBE0-D3(BJ)_in_dft": ["Co(MeCp)(C4H6)", "Co(C4H6)", "MeCp", "Co(MeCp)", "1,3-C4H6"]}, "checks_against_measurements": ["On 24 measured vertical ionisation energies of transition metals' compounds (d⁰ and d¹⁰ halides and oxides, metallocenes and two carbonyls), ωB97M-V is off by a mean of 0.22 eV (2.3%), which passes the limit of 5% that was set beforehand, as do its trends. It had no case like this one, so this counts as unchecked.", "On 23 measured adiabatic ionisation energies of transition metals' compounds (small oxides, carbonyls, Cp compounds and three monofluorides), ωB97M-V is off by a mean of 0.22 eV (2.9%), which passes the limit of 5% that was set beforehand, as do its trends. It had no case like this one, so this counts as unchecked.", "On 36 measured adiabatic electron affinities of transition metals' compounds (mostly oxides and carbonyls, with only two halides), ωB97M-V is off by a mean of 0.20 eV (9.8%), which passes the limit of 12% that was set beforehand, as do its trends. It had no case like this one, so this counts as unchecked.", "On 14 measured vertical detachment energies (two thirds of them of metal halides' closed-shell anions), ωB97M-V is off by a mean of 0.13 eV (2.7%), but that is too few to judge. It gave no value for 1 more. Its mean signed error is -2.0%, and its largest is 0.22 eV. Its differences between related molecules are 17% off, and 5 of the 5 that are clearly not zero have the right sign. The other methods' mean errors are PBE0-D3(BJ) 11.1% on 14, r²SCAN-D4 15.0% on 14, B2GP-PLYP-D3(BJ) 5.4% on 14, CCSD(T) 1.2% on 14.", "On 16 measured thresholds of dissociative ionisation (of halomethanes, three hydrides and three carbonyls), ωB97M-V is off by a mean of 0.25 eV (2.1%), which passes the limit of 3% that was set beforehand, as do its trends. It had no case like this one, so this counts as unchecked.", "Vertical affinities and the other thresholds have no check of their own."], "check_of_the_search": "120 of these molecules, of up to 25 atoms, were drawn at random and calculated again from other starts, with twice the search. Of 63 main-group ones, 59 kept their ionisation energies and adiabatic affinity within 0.05 eV (about 0.5% of an ionisation energy), and in 1 a value changed by over 0.2 eV or only one search found the ion. Of 57 with a transition metal, 54 kept their ionisation energies and adiabatic affinity within 0.05 eV (about 0.5% of an ionisation energy), and in none a value changed by over 0.2 eV or only one search found the ion.", "check_in_a_second_code": "Psi4 1.11 repeated ωB97M-V's single points for 56 small molecules drawn at random, from its own first guess and with no search for the electronic state. Of 99 adiabatic ionisation energies and affinities, 88 agree within 0.02 eV (about 0.2% of an ionisation energy, or 1% of an affinity), and 9 differ by over 0.1 eV. In 8 of those Psi4's total energies are the higher, as they would be if it stopped in a higher state. The median difference is 0.3 meV. ", "doubts": ["Some of these results are doubtful; see the notes after them."], "ionisation": {"vertical_ionisation_energy": {"eV": {"ωB97M-V": 6.7, "PBE0-D3(BJ)": 6.57, "r²SCAN-D4": 6.68, "B2GP-PLYP-D3(BJ)": 7.99}, "agreement": "They agree on its sign, and span 1.42 eV (21% of ωB97M-V's).", "of_which_eV": {"spin–orbit": 0.0}}, "adiabatic_ionisation_energy": {"eV": {"ωB97M-V": 6.31, "PBE0-D3(BJ)": 6.24, "r²SCAN-D4": 6.34, "B2GP-PLYP-D3(BJ)": 7.71}, "agreement": "They agree on its sign, and span 1.47 eV (23% of ωB97M-V's).", "of_which_eV": {"zero-point": 0.0, "spin–orbit": 0.0}}, "the_ion's_relaxation_from_the_neutral's_structure_in_ωB97M-V_eV": -0.4, "the_orbital_that_is_emptied_in_ωB97M-V": {"percent_on": {"Co 3d": 84, "C 2p": 12}, "rms_radius_Å": 1.1, "without_that_electron_it_is_a": "doublet"}}, "attachment": {"adiabatic_electron_affinity": {"the_ion_is": "rearranged", "eV": {"ωB97M-V": 0.21, "PBE0-D3(BJ)": 0.19, "r²SCAN-D4": -0.02, "B2GP-PLYP-D3(BJ)": -0.88}, "agreement": "They disagree on its sign, and span 1.09 eV (519% of ωB97M-V's).", "of_which_eV": {"zero-point": 0.19, "spin–orbit": 0.0}}, "anion's_vertical_detachment_energy": {"the_ion_is": "rearranged", "eV": {"ωB97M-V": 0.88, "PBE0-D3(BJ)": 0.85, "r²SCAN-D4": 1.08, "B2GP-PLYP-D3(BJ)": 1.43}, "agreement": "They agree on its sign, and span 0.58 eV (66% of ωB97M-V's).", "of_which_eV": {"spin–orbit": -0.01}}, "the_extra_electron's_orbital_in_the_relaxed_anion_in_ωB97M-V": {"percent_on": {"Co 3d": 91, "C 2p": 7}, "rms_radius_Å": 1.0, "without_that_electron_it_is_a": "triplet"}, "notes": ["At the neutral's structure, Co(MeCp)(C4H6)⁻ isn't bound in these calculations, so no vertical affinity is given.", "Co(MeCp)(C4H6)⁻ has 2 stretched or broken Co–C bonds (2.84, 3.58 Å).", "A spectrum is unlikely to show the adiabatic value, since that form is so unlike the neutral, and a barrier may lie between them.", "In ωB97M-V a doublet form of Co(MeCp)(C4H6)⁻ with the neutral's bonds lies 0.01 eV lower at 0 K, and gives an affinity of 0.21 eV."]}, "breaking": {"a_threshold_is": "The least energy that an electron has to bring, for two parts at rest in their lowest forms. An ion can appear later than that, since no barrier or rate of breaking is calculated, and attachment happens only at the molecule's resonances, which aren't calculated either. A negative threshold means that the step gives out energy. To break a bond into neutrals or an ion pair, an electron usually has to excite the molecule first, which can take several eV more than the energy given. Only the breaks that are listed were calculated, and another, such as one within a ligand or the loss of H2 or HX, may need less.", "breaks": [{"parts": [{"species": "Co(C4H6)", "name": "(butadiene)cobalt", "spins": {"Co(C4H6)": "quartet", "Co(C4H6)⁺": "triplet", "Co(C4H6)⁻": "triplet"}, "in_ωB97M-V_eV": {"adiabatic ionisation energy": 6.12, "adiabatic electron affinity": 0.57}}, {"species": "MeCp", "name": "methylcyclopentadienyl radical", "spins": {"MeCp": "doublet", "MeCp⁺": "triplet", "MeCp⁻": "singlet"}, "in_ωB97M-V_eV": {"adiabatic ionisation energy": 8.0, "adiabatic electron affinity": 1.6}}], "thresholds": [{"bond dissociation energy at 0 K": "Co(MeCp)(C4H6) → Co(C4H6) + MeCp", "eV": {"ωB97M-V": 3.84, "PBE0-D3(BJ)": 3.63, "r²SCAN-D4": 4.19, "B2GP-PLYP-D3(BJ)": 5.47}, "agreement": "They agree on its sign, and span 1.84 eV (48% of ωB97M-V's).", "of_which_eV": {"zero-point": -0.24, "spin–orbit": 0.0}}, {"dissociative ionisation": "e⁻ + Co(MeCp)(C4H6) → Co(C4H6)⁺ + MeCp + 2 e⁻", "eV": {"ωB97M-V": 9.96, "PBE0-D3(BJ)": 10.02, "r²SCAN-D4": 10.76, "B2GP-PLYP-D3(BJ)": 11.23}, "agreement": "They agree on its sign, and span 1.27 eV (13% of ωB97M-V's).", "of_which_eV": {"zero-point": -0.2, "spin–orbit": 0.0}, "dissociation_energy_of_Co(MeCp)(C4H6)⁺_into_these_in_ωB97M-V_eV": 3.65}, {"dissociative ionisation": "e⁻ + Co(MeCp)(C4H6) → Co(C4H6) + MeCp⁺ + 2 e⁻", "eV": {"ωB97M-V": 11.84, "PBE0-D3(BJ)": 11.53, "r²SCAN-D4": 12.03, "B2GP-PLYP-D3(BJ)": 13.35}, "agreement": "They agree on its sign, and span 1.82 eV (15% of ωB97M-V's).", "of_which_eV": {"zero-point": -0.21, "spin–orbit": 0.0}, "dissociation_energy_of_Co(MeCp)(C4H6)⁺_into_these_in_ωB97M-V_eV": 5.54}, {"dissociative attachment": "e⁻ + Co(MeCp)(C4H6) → Co(C4H6)⁻ + MeCp", "eV": {"ωB97M-V": 3.27, "PBE0-D3(BJ)": 3.17, "r²SCAN-D4": 3.72, "B2GP-PLYP-D3(BJ)": 5.02}, "agreement": "They agree on its sign, and span 1.85 eV (57% of ωB97M-V's).", "of_which_eV": {"zero-point": -0.31, "spin–orbit": 0.0}, "dissociation_energy_of_Co(MeCp)(C4H6)⁻_into_these_in_ωB97M-V_eV": 3.47}, {"dissociative attachment": "e⁻ + Co(MeCp)(C4H6) → Co(C4H6) + MeCp⁻", "eV": {"ωB97M-V": 2.24, "PBE0-D3(BJ)": 2.09, "r²SCAN-D4": 2.68, "B2GP-PLYP-D3(BJ)": 3.81}, "agreement": "They agree on its sign, and span 1.72 eV (77% of ωB97M-V's).", "of_which_eV": {"zero-point": -0.25, "spin–orbit": 0.0}, "dissociation_energy_of_Co(MeCp)(C4H6)⁻_into_these_in_ωB97M-V_eV": 2.45}, {"ion pair": "e⁻ + Co(MeCp)(C4H6) → Co(C4H6)⁺ + MeCp⁻ + e⁻", "eV": {"ωB97M-V": 8.36, "PBE0-D3(BJ)": 8.48, "r²SCAN-D4": 9.26, "B2GP-PLYP-D3(BJ)": 9.57}, "agreement": "They agree on its sign, and span 1.21 eV (14% of ωB97M-V's).", "of_which_eV": {"zero-point": -0.22, "spin–orbit": 0.0}}]}, {"parts": [{"species": "Co(MeCp)", "name": "(methylcyclopentadienyl)cobalt", "spins": {"Co(MeCp)": "triplet", "Co(MeCp)⁺": "quartet", "Co(MeCp)⁻": "quartet"}, "in_ωB97M-V_eV": {"adiabatic ionisation energy": 6.55, "adiabatic electron affinity": 0.64}}, {"species": "1,3-C4H6", "name": "1,3-butadiene", "spins": {"1,3-C4H6": "singlet", "1,3-C4H6⁺": "doublet"}, "in_ωB97M-V_eV": {"adiabatic ionisation energy": 8.76}, "notes": ["No form of 1,3-C4H6⁻ was found that holds its electron and lies less than 1 eV above 1,3-C4H6, in ωB97X-D3(BJ) and without zero-point energy."]}], "thresholds": [{"bond dissociation energy at 0 K": "Co(MeCp)(C4H6) → Co(MeCp) + 1,3-C4H6", "eV": {"ωB97M-V": 2.29, "PBE0-D3(BJ)": 2.45, "r²SCAN-D4": 3.25, "B2GP-PLYP-D3(BJ)": 3.5}, "agreement": "They agree on its sign, and span 1.21 eV (53% of ωB97M-V's).", "of_which_eV": {"zero-point": -0.16, "spin–orbit": 0.0}}, {"dissociative ionisation": "e⁻ + Co(MeCp)(C4H6) → Co(MeCp)⁺ + 1,3-C4H6 + 2 e⁻", "eV": {"ωB97M-V": 8.83, "PBE0-D3(BJ)": 8.88, "r²SCAN-D4": 9.76, "B2GP-PLYP-D3(BJ)": 10.37}, "agreement": "They agree on its sign, and span 1.54 eV (17% of ωB97M-V's).", "of_which_eV": {"zero-point": -0.14, "spin–orbit": -0.01}, "dissociation_energy_of_Co(MeCp)(C4H6)⁺_into_these_in_ωB97M-V_eV": 2.53}, {"dissociative ionisation": "e⁻ + Co(MeCp)(C4H6) → Co(MeCp) + 1,3-C4H6⁺ + 2 e⁻", "eV": {"ωB97M-V": 11.04, "PBE0-D3(BJ)": 11.13, "r²SCAN-D4": 11.87, "B2GP-PLYP-D3(BJ)": 12.3}, "agreement": "They agree on its sign, and span 1.26 eV (11% of ωB97M-V's).", "of_which_eV": {"zero-point": -0.18, "spin–orbit": 0.0}, "dissociation_energy_of_Co(MeCp)(C4H6)⁺_into_these_in_ωB97M-V_eV": 4.74}, {"dissociative attachment": "e⁻ + Co(MeCp)(C4H6) → Co(MeCp)⁻ + 1,3-C4H6", "eV": {"ωB97M-V": 1.64, "PBE0-D3(BJ)": 1.66, "r²SCAN-D4": 2.27, "B2GP-PLYP-D3(BJ)": 2.73}, "agreement": "They agree on its sign, and span 1.09 eV (66% of ωB97M-V's).", "of_which_eV": {"zero-point": -0.2, "spin–orbit": 0.0}, "dissociation_energy_of_Co(MeCp)(C4H6)⁻_into_these_in_ωB97M-V_eV": 1.85}, {"ion pair": "e⁻ + Co(MeCp)(C4H6) → Co(MeCp)⁻ + 1,3-C4H6⁺ + e⁻", "eV": {"ωB97M-V": 10.4, "PBE0-D3(BJ)": 10.34, "r²SCAN-D4": 10.89, "B2GP-PLYP-D3(BJ)": 11.54}, "agreement": "They agree on its sign, and span 1.20 eV (12% of ωB97M-V's).", "of_which_eV": {"zero-point": -0.22, "spin–orbit": 0.0}}]}], "notes": ["In ωB97M-V the lowest dissociative ionisation here is e⁻ + Co(MeCp)(C4H6) → Co(MeCp)⁺ + 1,3-C4H6 + 2 e⁻, at 8.83 eV. It's the lowest in the other methods too.", "In ωB97M-V the lowest dissociative attachment here is e⁻ + Co(MeCp)(C4H6) → Co(MeCp)⁻ + 1,3-C4H6, at 1.64 eV. It's the lowest in the other methods too."]}, "structures": [{"species": "Co(MeCp)(C4H6)", "spin": "singlet", "in_ωB97X-D3(BJ)": {"parts": [{"part": "Co", "count": 1, "Hirshfeld_charge_e": 0.09}, {"part": "MeCp", "count": 1, "distances_Å": {"Co–C": [2.043, 2.046, 2.058, 2.08, 2.103]}, "Hirshfeld_charge_e": 0.01}, {"part": "C4H6", "count": 1, "distances_Å": {"Co–C": [1.963, 1.964, 2.001, 2.003]}, "Hirshfeld_charge_e": -0.1}], "angles_degrees": {"C4H6–Co–MeCp": [174]}, "zero_point_energy_eV": 5.523, "atoms_Å": "Co 0.000 0.000 0.000; C -0.238 -1.770 1.109; C -1.489 -1.270 0.638; C -2.473 -2.014 -0.217; C -1.669 0.048 1.182; C -0.511 0.361 1.944; C 0.377 -0.762 1.898; H 0.186 -2.743 0.858; H -3.131 -2.641 0.408; H -3.108 -1.318 -0.784; H -1.960 -2.673 -0.933; H -2.531 0.692 1.016; H -0.318 1.303 2.456; H 1.356 -0.821 2.372; C -0.518 0.177 -1.925; C 0.816 -0.296 -1.760; C 1.667 0.482 -0.921; C 1.090 1.647 -0.337; H -0.716 1.229 -2.155; H -1.244 -0.519 -2.356; H 1.128 -1.297 -2.075; H 2.627 0.076 -0.591; H 0.507 2.349 -0.941; H 1.634 2.112 0.491"}}, {"species": "Co(MeCp)(C4H6)⁺", "spin": "doublet", "⟨S²⟩_in_ωB97M-V": 0.79, "spins_relaxed": ["doublet", "quartet"], "starts_relaxed": {"by the learned potential": 48, "by DFT": 6}, "in_ωB97X-D3(BJ)": {"parts": [{"part": "Co", "count": 1, "Hirshfeld_charge_e": 0.21, "Hirshfeld_spin": 0.97}, {"part": "MeCp", "count": 1, "distances_Å": {"Co–C": [2.043, 2.076, 2.083, 2.105, 2.136]}, "Hirshfeld_charge_e": 0.37, "Hirshfeld_spin": 0.0}, {"part": "C4H6", "count": 1, "distances_Å": {"Co–C": [2.039, 2.043, 2.052, 2.062]}, "Hirshfeld_charge_e": 0.42, "Hirshfeld_spin": 0.04}], "angles_degrees": {"C4H6–Co–MeCp": [162]}, "zero_point_energy_eV": 5.527, "atoms_Å": "Co 0.000 0.000 0.000; C -0.137 -1.853 1.054; C -1.435 -1.364 0.646; C -2.434 -2.116 -0.178; C -1.636 -0.095 1.273; C -0.451 0.240 1.978; C 0.466 -0.875 1.858; H 0.302 -2.803 0.750; H -3.027 -2.768 0.484; H -3.129 -1.437 -0.691; H -1.941 -2.760 -0.921; H -2.526 0.528 1.169; H -0.275 1.149 2.553; H 1.466 -0.921 2.290; C -0.372 -0.064 -2.017; C 0.950 -0.416 -1.755; C 1.790 0.393 -0.903; C 1.316 1.558 -0.304; H -0.697 0.982 -2.085; H -1.036 -0.791 -2.490; H 1.300 -1.425 -1.992; H 2.720 -0.057 -0.545; H 0.572 2.204 -0.787; H 1.902 2.029 0.488"}}, {"species": "Co(MeCp)(C4H6)⁻", "spin": "doublet", "⟨S²⟩_in_ωB97M-V": 0.89, "spins_relaxed": ["doublet", "quartet"], "electronic_energies_of_other_low_spins_over_this_one_eV": {"quartet": {"ωB97M-V": 0.11, "PBE0-D3(BJ)": 0.12, "r²SCAN-D4": 0.48, "B2GP-PLYP-D3(BJ)": 0.61}}, "starts_relaxed": {"by the learned potential": 44, "by DFT": 6}, "in_ωB97X-D3(BJ)": {"parts": [{"part": "Co", "count": 1, "Hirshfeld_charge_e": 0.04, "Hirshfeld_spin": 1.18}, {"part": "MeCp", "count": 1, "distances_Å": {"Co–C": [2.121, 2.131, 2.134, 2.138, 2.146]}, "Hirshfeld_charge_e": -0.48, "Hirshfeld_spin": 0.05}, {"part": "C4H6", "count": 1, "distances_Å": {"Co–C": [1.962, 1.988, 2.841, 3.578]}, "Hirshfeld_charge_e": -0.56, "Hirshfeld_spin": -0.23}], "angles_degrees": {"C4H6–Co–MeCp": [140]}, "zero_point_energy_eV": 5.332, "atoms_Å": "Co 0.000 0.000 0.000; C -1.030 -1.579 1.027; C -1.440 -0.319 1.547; C -2.845 0.216 1.559; C -0.282 0.329 2.086; C 0.845 -0.530 1.887; C 0.387 -1.698 1.209; H -1.680 -2.300 0.528; H -2.841 1.315 1.642; H -3.366 -0.040 0.623; H -3.433 -0.185 2.405; H -0.275 1.303 2.581; H 1.874 -0.320 2.183; H 1.004 -2.544 0.903; C 0.398 -0.034 -1.921; C -0.425 1.120 -1.587; C -1.868 1.194 -1.776; C -2.708 0.281 -2.322; H -0.045 -0.861 -2.494; H 1.442 0.164 -2.204; H 0.072 2.097 -1.502; H -2.329 2.117 -1.391; H -3.790 0.455 -2.347; H -2.342 -0.672 -2.719"}}], "notes_on_the_results": {"doubts": ["The double hybrid lies 1.37 eV outside the other functionals' range for the adiabatic ionisation energy (and over 0.6 eV for the adiabatic electron affinity, the vertical ionisation energy and 6 thresholds). Either side may be wrong, as where one determinant describes a species badly.", "In the reference determinant of B2GP-PLYP-D3(BJ), Co(MeCp)(C4H6)⁺ is a mixture of spins (⟨S²⟩ is 1.55, against 0.75 for a pure doublet), which makes B2GP-PLYP-D3(BJ) less sure.", "The quartet of Co(MeCp)(C4H6)⁻ lies too close to its doublet to be sure of its spin.", "In the reference determinant of B2GP-PLYP-D3(BJ), Co(MeCp)(C4H6)⁻ is a mixture of spins (⟨S²⟩ is 1.35, against 0.75 for a pure doublet), which makes B2GP-PLYP-D3(BJ) less sure.", "The methods disagree on the spin of Co(C4H6): the doublet is lower in B2GP-PLYP-D3(BJ), by up to 0.02 eV. The relaxed Co(C4H6) is taken as the quartet in every method.", "The methods disagree on the spin of Co(C4H6)⁻: the quintet is lower in B2GP-PLYP-D3(BJ), by up to 0.07 eV. The relaxed Co(C4H6)⁻ is taken as the triplet in every method.", "In ωB97M-V, Co(C4H6)⁻ is a mixture of spins (⟨S²⟩ is 2.47, against 2.00 for a pure triplet), and no energy is corrected for that.", "The methods disagree on the spin of MeCp⁺: the singlet is lower in ωB97M-V, by up to 0.04 eV. The relaxed MeCp⁺ is taken as the triplet in every method.", "In the reference determinant of B2GP-PLYP-D3(BJ), Co(MeCp)(C4H6)⁺ at the neutral's structure is a mixture of spins (⟨S²⟩ is 1.48, against 0.75 for a pure doublet), which makes B2GP-PLYP-D3(BJ) less sure.", "In the reference determinant of B2GP-PLYP-D3(BJ), Co(MeCp)(C4H6) at the anion's structure is a mixture of spins (⟨S²⟩ is 2.60, against 2.00 for a pure triplet), which makes B2GP-PLYP-D3(BJ) less sure."]}, "run_times": ["ωB97X-D3(BJ) relaxations of a neutral species, with its vibrations, and its single points in four functionals and with spin–orbit coupling, and its ions at that structure, its Hartree–Fock orbitals and its dipole in small fields, in PySCF (24 atoms): 2,230 s on 16 vCPUs (Intel Xeon).", "search over the ions' shapes, conformers and spins, with the learned potential OrbMol-v2, 5 runs (10 to 24 atoms): 46 to 378 s each on 4 vCPUs (AMD EPYC).", "ωB97X-D3(BJ) relaxations of a cation, with its vibrations, and its single points in four functionals and with spin–orbit coupling, in PySCF (24 atoms): 3,416 s on 16 vCPUs (AMD EPYC).", "ωB97X-D3(BJ) relaxations of an anion, with its vibrations, and its single points in four functionals and with spin–orbit coupling, in PySCF (24 atoms): 4,116 s on 16 vCPUs (AMD EPYC).", "ωB97X-D3(BJ) relaxations of an anion, with its vibrations, and its single points in four functionals and with spin–orbit coupling, in PySCF, 2 runs (14 to 24 atoms): 1,687 to 2,260 s each on 8 vCPUs (AMD EPYC, Intel Xeon).", "ωB97X-D3(BJ) relaxations of a neutral species, with its vibrations, and its single points in four functionals and with spin–orbit coupling, and its ions at that structure, its Hartree–Fock orbitals and its dipole in small fields, in PySCF, 3 runs (10 to 13 atoms): 207 to 2,433 s each on 4 vCPUs (AMD EPYC).", "ωB97X-D3(BJ) relaxations of a cation, with its vibrations, and its single points in four functionals and with spin–orbit coupling, in PySCF, 3 runs (10 to 13 atoms): 285 to 1,334 s each on 4 vCPUs (AMD EPYC).", "ωB97X-D3(BJ) relaxations of an anion, with its vibrations, and its single points in four functionals and with spin–orbit coupling, in PySCF, 2 runs (11 to 13 atoms): 534 to 3,122 s each on 4 vCPUs (AMD EPYC).", "ωB97X-D3(BJ) relaxations of a neutral species, with its vibrations, and its single points in four functionals and with spin–orbit coupling, and its ions at that structure, its Hartree–Fock orbitals and its dipole in small fields, in PySCF (14 atoms): 2,059 s on 8 vCPUs (AMD EPYC).", "ωB97X-D3(BJ) relaxations of a cation, with its vibrations, and its single points in four functionals and with spin–orbit coupling, in PySCF (14 atoms): 1,061 s on 8 vCPUs (AMD EPYC).", "ωB97X-D3(BJ) relaxations of an anion, in PySCF (10 atoms): 63 s on 4 vCPUs (AMD EPYC)."]}